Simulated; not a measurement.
{"formula": "BaRhV2O8", "space_group": "P-3", "property": "phonon spectrum", "method": {"name": "harmonic phonons by finite displacements in r²SCAN", "program": "Our DFT code for the forces and phonopy 4.13 for the interpolation, with our own scripts for the force constants and sums", "known_error": "In our tests of r²SCAN, 11 of 136 crystals with a measured structure had an imaginary mode, and in 7 crystals whose lowest mode was at 20i to 73i cm⁻¹, VASP's lay within 9 cm⁻¹ of it."}, "notes": ["The force constants are from frozen waves at 4 distinct wavevectors, on a superlattice that is at least 10 Å across. The softest waves were calculated again with more k-points.", "The zone's boundary is listed only where a wave doubles the cell.", "The dispersion's lines are in the reciprocal axes of the conventional cell, and run from Γ up to the wave that doubles the primitive cell. A point with * is interpolated, which is least sure for the lowest branches, and can make a real mode imaginary. Without the LO–TO splitting, its longitudinal modes may be too low at ζ = 0, and any interpolated point is less sure.", "A negative frequency is an imaginary one.", "The remaining notes are on the crystal's structure and ground state.", "r²SCAN can choose the wrong magnetic order, or give one to a crystal that really has none."], "caution": "Some of these results are doubtful; see the notes after them.", "structure": {"cell": {"a": 5.223, "c": 7.322}, "sites": [["Ba", "1a", 0, 0, 0], ["Rh", "1b", 0, 0, 0.5], ["V", "2d", "1/3", "2/3", 0.2743], ["O", "2d", "1/3", "2/3", 0.0485], ["O", "6g", 0.0521, 0.3186, 0.3365]], "relaxed_in": "r²SCAN", "starting_structure": "a calculated one from the Alexandria database"}, "values": {"has_imaginary_modes": true, "most_imaginary_frequency_cm-1": -49, "most_imaginary_at": "A", "highest_frequency_cm-1": 937, "optical_frequencies_at_gamma_cm-1": [50, 50, 74, 74, 121, 153, 173, 173, 189, 189, 236, 271, 271, 317, 319, 327, 327, 355, 355, 365, 404, 404, 441, 486, 486, 598, 598, 701, 701, 822, 889, 908, 936], "frequencies_at_zone_boundary_cm-1": {"A": [-49, -49, 61, 61, 62, 62, 82, 95, 144, 144, 157, 209, 209, 234, 278, 278, 313, 320, 320, 320, 361, 362, 362, 396, 396, 454, 490, 490, 597, 597, 702, 702, 835, 870, 913, 937], "L": [20, 58, 79, 82, 92, 96, 113, 137, 150, 180, 200, 205, 216, 223, 236, 250, 277, 291, 313, 329, 347, 348, 365, 426, 432, 475, 495, 510, 554, 708, 724, 737, 828, 837, 911, 913], "M": [54, 65, 67, 88, 102, 104, 119, 137, 141, 189, 194, 205, 223, 223, 241, 255, 273, 289, 304, 325, 348, 358, 358, 423, 429, 478, 497, 508, 554, 707, 727, 735, 818, 840, 908, 914]}, "dispersion_cm-1": {"(ζ, 0, 0)": {"ζ = 0": [0, 0, 0, 50, 50, 74, 74, 121, 153, 173, 173, 189, 189, 236, 271, 271, 317, 319, 327, 327, 355, 355, 365, 404, 404, 441, 486, 486, 598, 598, 701, 701, 822, 889, 908, 936], "ζ = 1/6*": [-38, -27, 31, 71, 74, 82, 88, 123, 152, 163, 169, 196, 201, 239, 261, 271, 304, 310, 333, 337, 340, 359, 374, 384, 419, 458, 487, 492, 590, 620, 700, 713, 824, 880, 908, 931], "ζ = 1/4*": [-22, 19, 48, 73, 75, 93, 103, 123, 148, 164, 176, 199, 209, 242, 252, 267, 294, 306, 328, 334, 344, 351, 370, 393, 431, 464, 490, 496, 581, 646, 701, 724, 825, 869, 908, 925], "ζ = 1/2": [54, 65, 67, 88, 102, 104, 119, 137, 141, 189, 194, 205, 223, 223, 241, 255, 273, 289, 304, 325, 348, 358, 358, 423, 429, 478, 497, 508, 554, 707, 727, 735, 818, 840, 908, 914]}, "(ζ, ζ, 0)": {"ζ = 0": [0, 0, 0, 50, 50, 74, 74, 121, 153, 173, 173, 189, 189, 236, 271, 271, 317, 319, 327, 327, 355, 355, 365, 404, 404, 441, 486, 486, 598, 598, 701, 701, 822, 889, 908, 936], "ζ = 1/12*": [-40, -20, 21, 70, 71, 79, 84, 122, 152, 165, 167, 194, 199, 238, 263, 272, 306, 312, 332, 335, 342, 361, 372, 386, 415, 456, 486, 491, 593, 613, 700, 710, 824, 882, 908, 932], "ζ = 1/3*": [32, 65, 65, 88, 111, 111, 138, 138, 153, 194, 194, 200, 218, 218, 228, 266, 279, 279, 329, 342, 342, 360, 365, 365, 468, 484, 484, 500, 631, 631, 725, 754, 829, 829, 911, 911], "ζ = 1/2": [54, 65, 67, 88, 102, 104, 119, 137, 141, 189, 194, 205, 223, 223, 241, 255, 273, 289, 304, 325, 348, 358, 358, 423, 429, 478, 497, 508, 554, 707, 727, 735, 818, 840, 908, 914]}, "(0, 0, ζ)": {"ζ = 0": [0, 0, 0, 50, 50, 74, 74, 121, 153, 173, 173, 189, 189, 236, 271, 271, 317, 319, 327, 327, 355, 355, 365, 404, 404, 441, 486, 486, 598, 598, 701, 701, 822, 889, 908, 936], "ζ = 1/4*": [-29, -29, 44, 44, 48, 76, 76, 114, 154, 154, 155, 203, 203, 235, 274, 274, 315, 319, 323, 323, 358, 358, 362, 400, 400, 448, 488, 488, 598, 598, 701, 701, 827, 880, 911, 936], "ζ = 1/2": [-49, -49, 61, 61, 62, 62, 82, 95, 144, 144, 157, 209, 209, 234, 278, 278, 313, 320, 320, 320, 361, 362, 362, 396, 396, 454, 490, 490, 597, 597, 702, 702, 835, 870, 913, 937]}}, "density_of_states": {"bin_width_cm-1": 50, "percent_of_modes": [3, 12, 8, 8, 9, 7, 11, 7, 3, 7, 2, 3, 1, 2, 5, 0, 4, 1, 6], "percent_imaginary": 1.2}, "mean_frequency_cm-1": null, "zero_point_energy_meV_per_atom": null, "vibrational_entropy_J_per_K_mol_atoms": null, "isochoric_heat_capacity_J_per_K_mol_atoms": null}, "ground_state": {"method": "r²SCAN", "program": "our DFT code", "energy_above_hull_meV_per_atom": 66, "magnetic_order": "antiferromagnetic", "kind_of_order_is_decided_in_this_method": false}, "notes_on_the_results": {"notes": ["With so small a gap the electrons are smeared by 0.15 eV, as a metal's are, which can put some of them across it.", "The band gap in r²SCAN is too small for Born charges, so the LO–TO splitting is left out near Γ, and the top of each band of modes may be too low. So may the highest frequency, and any gap between the bands may be too wide or not be real.", "There are imaginary modes at 1 of the 4 wavevectors that were calculated. The lowest calculated mode is 49i cm⁻¹ at A. It has 61% of its kinetic energy on O and 32% on Ba. O moves furthest. So the crystal would distort at 0 K, unless zero-point motion prevents it. Heat can make such a structure stable, which harmonic phonons can't show.", "The sums over the modes don't count as values, since they need every mode to be real. With every imaginary mode, which is 1.2% of all, taken as a real one of the same size, the sums over the zone give a mean frequency of 364 cm⁻¹, a zero-point energy of 67.6 meV per atom, and at 298 K an entropy of 22.6 and a heat capacity of 18.8 J/(K·mol of atoms). The lowest gap in the spectrum runs from 510 to 553 cm⁻¹.", "The forces are those of its calculated antiferromagnetic order at 0 K.", "The remaining notes are on the crystal's structure and ground state.", "The magnetic order is undecided, since the lowest states are too close to rank with confidence.", "The gap depends on the order: in r²SCAN and on the same k-points, another state, with a net moment of 1.0 μB per formula unit, has a gap that is 0.07 eV narrower.", "Without a U, the gap in r²SCAN of a compound with moments on an open d shell can be several times too narrow.", "The ground state leaves out spin–orbit coupling, which is strong on Rh, and can change or remove the moments, and with them the order and any gap."]}, "run_times": {"this_property": ["Our DFT code, r²SCAN single point, 67 runs (spin-polarised): from 33 s (24 atoms, 192 k-points) to 15 min (24 atoms, 576 k-points) on 16 vCPUs, summing to 3.7 h.", "Our DFT code, r²SCAN single point, 18 runs (48 atoms, 288 k-points, spin-polarised): 3.5 to 10 min each on 32 vCPUs (Intel Xeon), summing to 1.8 h.", "phonopy, phonon spectrum and thermal properties from given force constants (12 atoms): 2 s on 4 vCPUs (AMD EPYC).", "phonopy, phonon density of states from given force constants (12 atoms): 2 s on 4 vCPUs (AMD EPYC).", "phonopy, phonon dispersion from given force constants (12 atoms): 1 s on 4 vCPUs (AMD EPYC).", "Together these used 119 vCPU-hours."]}}